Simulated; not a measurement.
{"formula": "C12H13CdCl2N5", "space_group": "P-1", "property": "band gap under pressure", "method": {"name": "r²SCAN+rVV10, from cells of slightly less and more volume with the shape and atoms relaxed, at 0 K", "program": "dft", "known_error": "In our tests of r²SCAN on nine mostly stiff crystals without moments, the gap's dE/d ln V was on average 1.0 eV from the measured one and its dE/dP 7 meV per GPa, though a soft crystal's error per GPa can be many times that."}, "notes": ["Its molecules, chains or layers are only weakly bound to one another, so the modulus, and any slope per GPa, is rough.", "The remaining notes are on the crystal's structure and ground state.", "The gap in r²SCAN+rVV10 is typically 20 to 30% too narrow, by our tests."], "caution": "Some of these results are doubtful; see the notes after them.", "structure": {"cell": {"a": 7.454, "b": 9.585, "c": 10.071, "alpha": 76.3, "beta": 81.38, "gamma": 88.88}, "sites": [["Cd", "2i", 0.1302, 0.3998, 0.1512], ["C", "2i", 0.0004, 0.7291, 0.5179], ["C", "2i", 0.1576, 0.7978, 0.2717], ["C", "2i", 0.1879, 0.2364, 0.5105], ["C", "2i", 0.2347, 0.6555, 0.621], ["C", "2i", 0.2315, 0.076, 0.539], ["C", "2i", 0.2496, 0.8835, 0.9088], ["C", "2i", 0.2589, 0.0345, 0.884], ["C", "2i", 0.2987, 0.6969, 0.4838], ["C", "2i", 0.4022, 0.8026, 0.8897], ["C", "2i", 0.4266, 0.9705, 0.1848], ["C", "2i", 0.4335, 0.1212, 0.1574], ["C", "2i", 0.4197, 0.1116, 0.8366], ["N", "2i", 0.0497, 0.6755, 0.6411], ["N", "2i", 0.1483, 0.0573, 0.2183], ["N", "2i", 0.1501, 0.7437, 0.4193], ["N", "2i", 0.246, 0.9375, 0.2231], ["N", "2i", 0.2586, 0.1672, 0.1792], ["H", "2i", 0.0206, 0.8071, 0.2466], ["H", "2i", 0.1192, 0.8294, 0.9461], ["H", "2i", 0.1464, 0.0139, 0.6306], ["H", "2i", 0.1362, 0.0926, 0.9063], ["H", "2i", 0.2116, 0.2796, 0.5981], ["H", "2i", 0.2111, 0.0322, 0.4519], ["H", "2i", 0.2338, 0.7233, 0.2186], ["H", "2i", 0.2796, 0.2963, 0.421], ["H", "2i", 0.3078, 0.6097, 0.7052], ["H", "2i", 0.3729, 0.0607, 0.5551], ["H", "2i", 0.4319, 0.6939, 0.4259], ["H", "2i", 0.3978, 0.6864, 0.9127], ["H", "2i", 0.4257, 0.2273, 0.8223], ["Cl", "2i", 0.0971, 0.384, 0.905], ["Cl", "2i", 0.4025, 0.5146, 0.1933]], "relaxed_in": "r²SCAN+rVV10", "starting_structure": "a measured one from the Crystallography Open Database"}, "values": {"gap_slope_with_pressure_meV_per_GPa": -65.5, "gap_slope_with_log_volume_eV": 0.95, "least_direct_gap_slope_with_log_volume_eV": 0.97, "hydrostatic_bulk_modulus_GPa": 14.5}, "ground_state": {"method": "r²SCAN+rVV10", "program": "dft", "energy_above_hull_meV_per_atom": 217, "band_gap_eV": 3.19, "magnetic_order": "none"}, "notes_on_the_results": {"notes": ["With 2% less and more volume (steps of 0.02 in ln V), and the shape and atoms relaxed, the pressure changes by +0.32 and −0.26 GPa, which is a bulk modulus of 14.5 GPa. Each 1% of volume changes a by 0.48%, b by 0.35% and c by 0.32%, and the angles too.", "The r²SCAN+rVV10 gap changes by −19 meV when squeezed and by +19 meV when stretched, so dE/d ln V is 0.95 eV and dE/dP is −65.5 meV per GPa.", "The gap stays direct, so the least direct gap has nearly the same slope.", "A slope of under 1 eV in the volume is within the method's error, so even its sign is unsure."]}, "run_times": {"this_property": ["r²SCAN+rVV10 relaxation in a fixed cell, 11 runs (66 atoms, 60 k-points): from 29 s (1 step) to 3.0 min (9 steps) on 16 vCPUs (AMD EPYC), summing to 18 min.", "r²SCAN+rVV10 single point with band energies, 3 runs (66 atoms, 18 k-points, bands at 65 k-points): 31 to 37 s each on 16 vCPUs (AMD EPYC), summing to 1.7 min.", "Together these used 5.2 vCPU-hours."]}}